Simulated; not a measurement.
{"material": "amorphous Si₄₀H₃₀N₃₀ at 1.985 g/cm³", "family": "covalent amorphous films", "design": {"base": "Si", "second": "H", "second_percent": 30, "third": "N", "third_percent": 30, "fourth": null, "fourth_percent": 0, "packing": 79}, "nominal_atomic_percent": {"H": 30.0, "N": 30.0, "Si": 40.0}, "method": "One cell of this glass, which learned potentials quenched from the melt and DFT then relaxed. One cell's values scatter about the glass's. Springs hindered gas molecules from forming while it was hot, and where there is Si they also hinder any O from bonding to C or H. The density is an input. So fast a quench leaves far more dangling bonds than a real film has, and the composition may really crystallise or unmix. VASP then calculated the cells in r²SCAN+rVV10 at one k-point, without spin. A cell counts as relaxed if no force is over 0.15 eV/Å. A learned potential proposes how the ions follow a strain or a field, and directions in which it slides are pinned. That can leave one cell's modulus a fifth too high. The moduli are Voigt's averages, an upper bound. Neighbours are counted within 0.4 Å of the sum of their covalent radii but not across four-membered rings, and their means are over the atoms other than hydrogen. The mean bond length averages each kind of bond's median, and leaves out bonds to hydrogen. The formation energy is from the elements' crystals and molecules, whose runs had their own cutoff and k-meshes, with no correction. The electrons' responses are plain r²SCAN's. The spectrum is of independent electrons on a finer mesh, with the empty bands raised by HSE06's shift. The index is at 633 nm, from ε∞ in a finite field, with that spectrum's dispersion. A defect's absorption can pull a cell's index below √ε∞.", "check_against_measurements": {"summary": "Against measurements on deposited films, at their measured densities, this method's mean error, and its root-mean-square error in a change, were: Young's modulus 15% high and 31% (9 cases, and 4 with no value); index 31% high and 76% (10 cases, and 7 with no value); dielectric constant κ 4% low and 23% (13 cases, and 1 with no value). Over amorphous materials of all sorts, they were 1% high and 2% for 50 bond lengths, and 1% high and 13% for 53 coordination numbers. The index did no better than predicting no change. No formation energy or thermal conductivity was compared.", "properties": {"Young's modulus": {"bar": "missed, with an error in a change of 31%, against a bar of 22% and 143% for predicting no change", "least_change_taken_as_resolved": "37%"}, "dielectric constant κ": {"bar": "missed, with an error in a change of 23%, against a bar of 15% and 40% for predicting no change", "least_change_taken_as_resolved": "27%"}, "mean bond length": {"bar": "missed, with an error in a change of 2.7% among films, against a bar of 2% and 22% for predicting no change", "least_change_taken_as_resolved": "4%"}, "mean coordination number": {"bar": "missed, with an error in a change of 13% (15% among films), against a bar of 10% and 69% for predicting no change", "least_change_taken_as_resolved": "17%"}}, "failed": {"refractive index": "an error in a change of 76%, against a bar of 3.5% and 18% for predicting no change"}}, "atoms_in_the_cell": {"H": 38, "N": 38, "Si": 50}, "density_g_per_cm3": 1.985, "mean_coordination": 3.568, "mean_bond_length_angstrom": 1.853, "formation_energy_ev_per_atom": -0.531, "pressure_gpa": -0.856, "failures": ["It gave no elastic constants. They came out unstable, which this method's noise can cause."], "structure_from_the_learned_potential": {"cubic_cell_side_angstrom": 11.821, "positions_angstrom": {"H": [[8.738, 7.051, 0.03], [2.569, 4.813, 5.704], [6.159, 0.368, 0.362], [4.111, 2.636, 8.733], [9.396, 5.687, 2.169], [8.527, 1.244, 10.198], [10.509, 8.702, 8.938], [6.613, 1.705, 8.943], [4.908, 6.757, 8.705], [2.366, 11.441, 8.963], [9.672, 2.652, 11.474], [0.44, 6.807, 11.602], [11.629, 1.614, 11.057], [5.878, 2.702, 11.15], [0.54, 2.95, 2.683], [1.234, 10.032, 7.764], [3.768, 0.397, 0.254], [6.35, 1.778, 4.364], [0.279, 2.192, 6.025], [3.754, 2.114, 4.839], [4.865, 0.692, 2.357], [9.633, 4.228, 4.12], [2.632, 3.134, 6.88], [3.752, 1.134, 7.057], [4.528, 11.442, 8.65], [2.721, 5.433, 7.359], [6.939, 11.536, 3.453], [11.765, 5.114, 1.435], [7.834, 10.83, 11.362], [2.486, 1.517, 3.003], [8.992, 4.883, 11.79], [1.318, 8.894, 10.221], [9.178, 1.654, 4.945], [0.864, 11.361, 1.552], [10.426, 0.336, 9.429], [2.125, 2.132, 11.077], [11.235, 11.258, 3.544], [5.931, 2.439, 7.213]], "N": [[3.494, 7.977, 2.39], [10.777, 7.302, 6.089], [9.8, 4.444, 6.749], [7.651, 11.123, 8.745], [0.583, 9.649, 5.24], [7.737, 11.592, 5.968], [3.479, 8.296, 11.49], [8.924, 1.69, 7.582], [5.273, 9.173, 4.245], [9.179, 6.581, 8.269], [3.198, 9.746, 6.05], [5.621, 9.792, 10.305], [0.126, 5.54, 8.049], [10.764, 11.769, 6.044], [4.52, 4.84, 10.347], [8.689, 9.123, 7.12], [1.927, 0.279, 5.358], [4.886, 10.069, 1.367], [9.786, 9.372, 4.465], [3.439, 9.031, 8.712], [11.361, 4.545, 10.714], [11.242, 2.798, 8.651], [7.516, 3.533, 5.462], [5.804, 9.744, 7.189], [6.596, 4.871, 7.993], [5.162, 4.12, 5.487], [8.933, 3.987, 9.319], [8.063, 8.621, 9.926], [1.961, 3.982, 9.243], [4.934, 11.655, 5.233], [2.123, 4.813, 11.77], [1.571, 7.673, 6.948], [1.238, 7.344, 4.054], [7.097, 6.038, 10.112], [2.321, 6.624, 9.52], [2.791, 10.434, 3.348], [4.134, 6.711, 4.739], [6.277, 7.81, 0.354]], "Si": [[4.857, 10.011, 8.729], [7.548, 7.385, 11.055], [8.608, 6.847, 2.678], [7.816, 6.705, 4.887], [7.913, 1.024, 8.884], [2.835, 6.864, 3.543], [0.26, 4.211, 9.173], [1.546, 10.168, 2.104], [1.99, 2.77, 2.411], [0.542, 0.767, 6.361], [10.496, 6.001, 7.262], [2.397, 8.332, 1.072], [7.34, 10.159, 10.154], [4.195, 9.495, 2.878], [2.631, 8.234, 10.016], [0.428, 8.058, 2.573], [5.636, 5.63, 9.294], [6.539, 0.249, 4.769], [4.886, 3.683, 11.664], [11.504, 1.325, 9.615], [9.293, 8.272, 5.702], [7.463, 10.352, 7.192], [9.708, 3.183, 7.981], [5.065, 8.986, 11.78], [0.479, 5.365, 0.082], [2.342, 9.149, 7.394], [4.932, 11.787, 1.072], [9.133, 8.29, 8.606], [8.833, 4.59, 5.315], [9.721, 3.998, 10.88], [10.983, 10.549, 4.818], [5.625, 7.444, 4.153], [6.402, 6.917, 1.922], [9.203, 0.771, 6.12], [0.548, 7.911, 5.571], [1.691, 6.281, 7.929], [3.259, 4.661, 2.836], [1.525, 0.729, 8.494], [4.853, 9.984, 5.737], [2.614, 3.114, 0.255], [5.493, 4.655, 2.009], [2.815, 5.139, 10.225], [3.82, 5.005, 4.981], [8.058, 5.383, 8.847], [3.573, 0.891, 5.613], [6.312, 3.768, 6.726], [6.243, 3.572, 4.238], [2.092, 10.449, 4.926], [2.697, 2.717, 8.304], [9.939, 8.81, 2.734]]}}, "structure_relaxed_by_dft": {"cubic_cell_side_angstrom": 11.821, "positions_angstrom": {"H": [[8.75, 7.001, 0.021], [2.519, 4.769, 5.76], [6.196, 0.388, 0.414], [4.126, 2.565, 8.78], [9.33, 5.604, 2.199], [8.464, 1.285, 10.189], [10.535, 8.693, 8.947], [6.547, 1.671, 8.844], [4.879, 6.739, 8.65], [2.395, 11.45, 8.956], [9.652, 2.618, 11.461], [0.387, 6.768, 11.597], [11.603, 1.623, 11.077], [5.912, 2.718, 11.17], [0.523, 2.894, 2.594], [1.217, 10.043, 7.818], [3.8, 0.363, 0.21], [6.514, 1.667, 4.407], [0.292, 2.223, 6.017], [3.793, 2.113, 4.849], [4.823, 0.69, 2.362], [9.716, 4.267, 4.132], [2.744, 3.113, 6.892], [3.725, 1.101, 7.085], [4.53, 11.448, 8.682], [2.772, 5.477, 7.376], [6.947, 11.365, 3.483], [11.742, 5.046, 1.427], [7.839, 10.843, 11.383], [2.518, 1.544, 3.026], [9.007, 4.889, 11.784], [1.311, 8.901, 10.218], [9.134, 1.657, 4.939], [0.936, 11.46, 1.645], [10.403, 0.336, 9.446], [2.155, 2.084, 11.036], [11.281, 11.308, 3.551], [5.936, 2.432, 7.136]], "N": [[3.476, 8.004, 2.404], [10.768, 7.308, 6.101], [9.786, 4.438, 6.759], [7.662, 11.113, 8.759], [0.586, 9.663, 5.253], [7.745, 11.56, 5.984], [3.481, 8.311, 11.507], [8.897, 1.689, 7.573], [5.252, 9.151, 4.285], [9.194, 6.568, 8.29], [3.189, 9.771, 6.089], [5.636, 9.777, 10.317], [0.142, 5.52, 8.026], [10.776, 11.792, 6.044], [4.519, 4.839, 10.335], [8.683, 9.094, 7.131], [1.929, 0.293, 5.364], [4.918, 10.062, 1.382], [9.781, 9.405, 4.448], [3.439, 9.024, 8.728], [11.363, 4.5, 10.687], [11.248, 2.766, 8.631], [7.487, 3.619, 5.367], [5.8, 9.74, 7.218], [6.599, 4.858, 7.966], [5.128, 4.171, 5.444], [8.932, 3.968, 9.317], [8.072, 8.612, 9.932], [1.974, 3.972, 9.225], [4.948, 11.646, 5.261], [2.104, 4.771, 11.753], [1.557, 7.69, 6.962], [1.21, 7.341, 4.065], [7.082, 6.037, 10.088], [2.31, 6.624, 9.539], [2.826, 10.456, 3.375], [4.103, 6.696, 4.733], [6.288, 7.803, 0.361]], "Si": [[4.856, 10.011, 8.752], [7.559, 7.367, 11.053], [8.662, 6.85, 2.674], [7.841, 6.715, 4.868], [7.872, 1.023, 8.865], [2.801, 6.902, 3.531], [0.267, 4.182, 9.149], [1.572, 10.206, 2.122], [1.986, 2.761, 2.386], [0.545, 0.797, 6.359], [10.497, 5.999, 7.262], [2.377, 8.372, 1.078], [7.356, 10.155, 10.175], [4.205, 9.504, 2.893], [2.633, 8.238, 10.038], [0.407, 8.133, 2.594], [5.628, 5.629, 9.261], [6.557, 0.198, 4.752], [4.891, 3.682, 11.651], [11.501, 1.31, 9.633], [9.308, 8.293, 5.683], [7.467, 10.335, 7.209], [9.706, 3.166, 7.979], [5.067, 8.982, 11.792], [0.457, 5.329, 0.075], [2.327, 9.166, 7.419], [4.945, 11.778, 1.076], [9.151, 8.281, 8.617], [8.871, 4.623, 5.297], [9.718, 3.972, 10.876], [10.994, 10.57, 4.804], [5.608, 7.433, 4.189], [6.442, 6.969, 1.952], [9.195, 0.762, 6.115], [0.539, 7.922, 5.575], [1.699, 6.293, 7.934], [3.165, 4.707, 2.813], [1.524, 0.724, 8.503], [4.845, 9.979, 5.769], [2.623, 3.075, 0.218], [5.383, 4.749, 1.98], [2.805, 5.134, 10.22], [3.729, 4.999, 4.973], [8.062, 5.366, 8.837], [3.591, 0.886, 5.625], [6.296, 3.778, 6.673], [6.237, 3.827, 4.17], [2.098, 10.461, 4.937], [2.721, 2.694, 8.317], [9.902, 8.9, 2.64]]}}, "run_times": ["melt and quenches on learned NEPs in LAMMPS, and an anneal on PET-MAD-S 1.6, 6 runs (126 to 127 atoms): 2,890 to 9,506 s each on 4 vCPUs (AMD EPYC, Intel Xeon).", "r²SCAN+rVV10 relaxation in VASP, 6 runs (126 to 127 atoms): 734 to 2,472 s each on 16 vCPUs (AMD EPYC).", "r²SCAN response to a field in VASP, with no result, 2 runs: 153 to 175 s each on 16 vCPUs (AMD EPYC).", "r²SCAN+rVV10 elastic constants in VASP, 5 runs (126 to 127 atoms): 1,283 to 2,398 s each on 16 vCPUs (AMD EPYC).", "HSE06 levels in VASP, 4 runs (126 to 127 atoms): 137 to 212 s each on 16 vCPUs (AMD EPYC).", "r²SCAN optical spectrum in VASP, 4 runs (126 to 127 atoms): 814 to 1,282 s each on 16 vCPUs (AMD EPYC).", "r²SCAN response to a field in VASP, 2 runs (126 to 127 atoms): 1,982 to 3,988 s each on 16 vCPUs (AMD EPYC).", "r²SCAN+rVV10 force constants in VASP, 2 runs (126 to 127 atoms): 1,056 to 1,130 s each on 16 vCPUs (AMD EPYC).", "r²SCAN response to a field in VASP (again, by damped steps, as the Born charges had missed their sum rule) (127 atoms): 2,128 s on 16 vCPUs (AMD EPYC).", "r²SCAN+rVV10 elastic constants in VASP, with no result: 1,881 s on 16 vCPUs (AMD EPYC)."]}